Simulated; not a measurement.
{"formula": "Sr12P5N2", "space_group": "C2/m", "property": "Bader charges", "method": {"name": "r²SCAN+rVV10, with Bader's analysis of the density", "program": "our DFT code", "known_error": "In our tests on over 100 crystals, our DFT code's and VASP's mean charges of an element differed by 0.01 e in the median, and by about 0.3 e at most, in perchlorates, where our DFT code's match a calculation with all the electrons."}, "notes": ["Sites are numbered by element in the order of the structure's list, and are given only where an element's atoms differ by 0.05 e or more.", "A Bader charge is not an oxidation state: in a salt it's usually smaller, and in an alloy it also counts how the atoms share the space.", "Our own script averages the atoms' charges, and gives any maximum of the density on a bond between two like atoms of a non-metal or metalloid to those atoms.", "Electrons between the atoms, as in an electride, count as an atom's unless the density has a maximum there.", "The remaining notes are on the crystal's structure and ground state.", "r²SCAN+rVV10 can give a metal moments that are too large, or that the real one lacks, and can choose the wrong order."], "caution": "The crystal's structure or ground state is in some doubt; see the notes after the results.", "values": {"mean_charges_e": {"Sr": 1.27, "P": -2.21, "N": -2.03}, "charges_of_unlike_sites_e": {"Sr1": 0.96, "Sr2": 1.33, "Sr3": 1.37, "Sr4": 1.31, "P1": -2.24, "P2": -2.18, "P3": -2.21}, "mean_basin_volumes_Å3": {"Sr": 24.6, "P": 48.8, "N": 23.1}, "electrons_outside_the_atoms_per_formula_unit": 0.19}, "structure": {"cell": {"a": 16.707, "b": 7.734, "c": 9.554, "beta": 106.54}, "sites": [["Sr", "4i", 0.0046, 0, 0.3206], ["Sr", "4i", 0.4991, 0, 0.3115], ["Sr", "8j", 0.1499, 0.251, 0.0717], ["Sr", "8j", 0.1642, 0.2592, 0.5851], ["P", "2a", 0, 0, 0], ["P", "4i", 0.3067, 0, 0.1506], ["P", "4i", 0.314, 0, 0.6606], ["N", "4h", 0, 0.2472, 0.5]], "relaxed_in": "r²SCAN+rVV10", "starting_structure": "a calculated one from the Alexandria database"}, "ground_state": {"method": "r²SCAN+rVV10", "program": "our DFT code", "energy_above_hull_meV_per_atom": 57, "magnetic_order": "ferromagnetic", "kind_of_order_is_decided_in_this_method": false}, "notes_on_the_results": {"notes": ["The density has maxima away from the nuclei, whose 0.19 electrons per formula unit belong to no atom.", "The remaining notes are on the crystal's structure and ground state.", "The magnetic order is undecided, since a rougher run with opposed spins, which are slight within the atomic spheres, ended near or below parallel spins and wasn't followed up."]}, "run_times": {"this_property": ["Our DFT code, r²SCAN+rVV10 single point with Bader charges (19 atoms, 180 k-points, spin-polarised): 2.2 min on 16 vCPUs (AMD EPYC)."]}}